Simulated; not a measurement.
{"formula": "Rb2PaI4Br2", "space_group": "C2/m", "property": "orbital make-up of the electronic states", "method": {"name": "r²SCAN+rVV10, with Löwdin's projections of the states", "program": "our DFT code", "known_error": "In our tests on 61 crystals, our DFT code and VASP agreed within 0.05 eV on a centre and 1 point on a share nine times in ten, but another choice of orbitals often changes a share by 10 to 60% of itself, and typically moves a centre by 0.1 eV, or by 0.3 for an early metal's d and 0.7 for a metal's p."}, "notes": ["Our DFT code projects the states on free atoms' orbitals, made orthogonal by Löwdin's method, and our own script averages over energy, so counts and shares are approximate.", "A shell's centre is the mean energy of the middle 80% of its filled states, over all its element's atoms, and its marks are the means around their 10% and 90% points. Its count includes its share of the bonds, so a formally empty shell has one too.", "Energies are from the valence-band top, and states are counted down to −12 eV, or −17 for Rb 4p, Pa 6d, I 5p and Br 4p. A shell may have gaps between its marks, so its centre is a mean and needn't be a level. Weight in a distant band can pull a mark far out, and the centre too.", "In reality the 5f states of Pa are much changed by spin–orbit coupling and by correlation, which are left out, so their figures are only a rough guide.", "The shares of the highest filled and the lowest empty state are means over any states that are degenerate with them. Those within 0.3 eV can differ, since a flatter band nearby can outweigh that state.", "The rest of the states lies in shells that aren't named, such as most elements' outer s, or in no orbital, as between the atoms. Most metals' empty p shells aren't projected on, so their neighbours' counts and shares take in part of that weight.", "The d shell of Pa is wide enough to take in part of the neighbours' states, so its weight in the filled states can be too high.", "These states are calculated without spin–orbit coupling, which would split Br 4p, I 5p and Rb 4p.", "The remaining notes are on the crystal's structure and ground state.", "Few compounds of Pa have been made, so a missing competing phase is likelier than usual.", "A partly filled 5f shell has several states in r²SCAN, and a calculation can end in one that is up to 0.1 eV per atom above the lowest, with another gap and another ranking of the magnetic orders.", "r²SCAN puts the filled 5f levels of protactinium too high and the empty ones too low, so the real gap may be much wider than r²SCAN's, as it was by 1.5 to 2 eV in our tests of three dioxides.", "With spin–orbit coupling a gap in r²SCAN+rVV10 is usually too narrow, so it needn't be nearer the real one than the gap without.", "r²SCAN+rVV10 can choose the wrong magnetic order, or give one to a crystal that really has none."], "caution": "The crystal's structure or ground state is in some doubt; see the notes after the results.", "values": {"filled_shells": {"Rb 4p": {"electrons_per_atom": 6.0, "centre_eV": -11.62, "lower_mark_eV": -11.7, "upper_mark_eV": -11.6}, "Pa 6d": {"electrons_per_atom": 2.4, "centre_eV": null, "lower_mark_eV": null, "upper_mark_eV": -2.9}, "Pa 5f": {"electrons_per_atom": 1.9, "centre_eV": -1.07, "lower_mark_eV": -3.0, "upper_mark_eV": 0.0}, "I 5p": {"electrons_per_atom": 5.3, "centre_eV": -2.75, "lower_mark_eV": -3.9, "upper_mark_eV": -2.0}, "Br 4p": {"electrons_per_atom": 5.3, "centre_eV": -3.42, "lower_mark_eV": -4.4, "upper_mark_eV": -2.3}}, "shares_within_0.3_eV_of_the_valence_band_top_percent": {"Pa 5f": 100}, "shares_within_0.3_eV_of_the_conduction_band_bottom_percent": {"Pa 5f": 86, "I 5p": 7, "Br 4p": 4, "the rest": 3}, "shares_of_the_highest_filled_state_percent": {"Pa 5f": 100}, "shares_of_the_lowest_empty_state_percent": {"Pa 5f": 87, "I 5p": 8, "Br 4p": 1, "the rest": 3}}, "structure": {"cell": {"a": 13.688, "b": 8.317, "c": 8.442, "beta": 128.54}, "sites": [["Rb", "4i", 0.2486, 0, 0.7736], ["Pa", "2a", 0, 0, 0], ["I", "8j", 0.0384, 0.2556, 0.2909], ["Br", "4i", 0.2533, 0, 0.1886]], "relaxed_in": "r²SCAN+rVV10", "starting_structure": "a calculated one from the Alexandria database"}, "ground_state": {"method": "r²SCAN+rVV10", "program": "our DFT code", "energy_above_hull_meV_per_atom": 6, "magnetic_order": "antiferromagnetic", "kind_of_order_is_decided_in_this_method": false}, "notes_on_the_results": {"notes": ["Part of Pa 6d lies far down, among the s bands, which pull its lower mark down to −13.8 eV, and can pull its centre too, which comes out at −4.84 eV, so neither is given as a value.", "The highest energy at which Rb 4p holds most of the states is −11.53 eV, and the next band begins 6.70 eV above that.", "The remaining notes are on the crystal's structure and ground state.", "The ground state's moments on protactinium are the spins alone, without the orbital moments that spin–orbit coupling brings. The real moments on protactinium, and their order, may be quite different, or they may vanish.", "The magnetic order is undecided, since the lowest states are too close to rank with confidence. The spins lie 8.0 Å or more apart and hardly couple, so they would be paramagnetic at all but the lowest temperatures.", "The gap depends on the order: in r²SCAN+rVV10 and on the same k-points, another state, with a net moment of 1.0 μB per formula unit, has a gap that is 0.07 eV narrower."]}, "run_times": {"this_property": ["Our DFT code, r²SCAN+rVV10 single point with density of states (18 atoms, 48 k-points, 245-point k-mesh for the density of states, spin-polarised): 5.1 min on 16 vCPUs (Intel Xeon)."]}}